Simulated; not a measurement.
{"formula": "NaPbYF6", "space_group": "P4_2nm", "property": "orbital make-up of the electronic states", "method": {"name": "r²SCAN, with Löwdin's projections of the states", "program": "our DFT code", "known_error": "In our tests on 61 crystals, our DFT code and VASP agreed within 0.05 eV on a centre and 1 point on a share nine times in ten, but another choice of orbitals often changes a share by 10 to 60% of itself, and typically moves a centre by 0.1 eV, or by 0.3 for an early metal's d and 0.7 for a metal's p."}, "notes": ["Our DFT code projects the states on free atoms' orbitals, made orthogonal by Löwdin's method, and our own script averages over energy, so counts and shares are approximate.", "A shell's centre is the mean energy of the middle 80% of its filled states, over all its element's atoms, and its marks are the means around their 10% and 90% points. Its count includes its share of the bonds, so a formally empty shell has one too.", "What a shell has below the lowest energy that is counted, as in the 2s bands of N, O and F, is left out, so its count can be short.", "Energies are from the valence-band top, and states are counted down to −12 eV, or −17 for Pb 6s. A shell may have gaps between its marks, so its centre is a mean and needn't be a level. Weight in a distant band can pull a mark far out, and the centre too.", "The shares of the highest filled and the lowest empty state are means over any states that are degenerate with them. Those within 0.3 eV can differ, since a flatter band nearby can outweigh that state.", "The rest of the states lies in shells that aren't named, such as most elements' outer s, or in no orbital, as between the atoms. Most metals' empty p shells aren't projected on, so their neighbours' counts and shares take in part of that weight.", "The d shell of Y is wide enough to take in part of the neighbours' states, so its weight in the filled states can be too high.", "These states are calculated without spin–orbit coupling, which would split Pb 6p.", "The remaining notes are on the crystal's structure and ground state.", "The gap of a halide in r²SCAN is typically 25 to 35% too narrow, by our tests.", "With spin–orbit coupling a gap in r²SCAN is usually too narrow, so it needn't be nearer the real one than the gap without."], "structure": {"cell": {"a": 5.311, "c": 10.969}, "sites": [["Na", "2a", 0, 0, 0], ["Pb", "2a", 0, 0, 0.3312], ["Y", "2a", 0, 0, 0.6645], ["F", "4c", 0.1796, 0.1796, 0.8216], ["F", "4c", 0.1955, 0.1955, 0.5188], ["F", "4c", 0.2082, 0.2082, 0.1624]], "relaxed_in": "r²SCAN", "starting_structure": "a calculated one from the Alexandria database"}, "values": {"filled_shells": {"Pb 6s": {"electrons_per_atom": 1.9, "centre_eV": -4.12, "lower_mark_eV": -6.2, "upper_mark_eV": -0.1}, "Pb 6p": {"electrons_per_atom": 0.6, "centre_eV": -3.21, "lower_mark_eV": -3.7, "upper_mark_eV": -2.4}, "Y 4d": {"electrons_per_atom": 1.0, "centre_eV": -3.05, "lower_mark_eV": -3.9, "upper_mark_eV": -2.1}, "F 2p": {"electrons_per_atom": 5.6, "centre_eV": -2.44, "lower_mark_eV": -3.4, "upper_mark_eV": -1.7}}, "shares_within_0.3_eV_of_the_valence_band_top_percent": {"F 2p": 61, "Pb 6s": 34, "Y 4d": 2, "the rest": 3}, "shares_within_0.3_eV_of_the_conduction_band_bottom_percent": {"Pb 6p": 72, "F 2p": 9, "Y 4d": 2, "the rest": 17}, "shares_of_the_highest_filled_state_percent": {"F 2p": 63, "Pb 6s": 34, "Y 4d": 1, "the rest": 2}, "shares_of_the_lowest_empty_state_percent": {"Pb 6p": 70, "F 2p": 9, "Y 4d": 2, "the rest": 19}}, "ground_state": {"method": "r²SCAN", "program": "our DFT code", "energy_above_hull_meV_per_atom": 98, "magnetic_order": "none"}, "run_times": {"this_property": ["Our DFT code, r²SCAN single point with density of states (18 atoms, 75 k-points, 605-point k-mesh for the density of states): 35 s on 16 vCPUs (Intel Xeon)."]}}